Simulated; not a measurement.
{"formula": "Al2Ge2O7", "space_group": "C2/c", "property": "large polarons", "method": {"name": "r²SCAN, by Fröhlich's model and Feynman's solution of it, from the band masses, the Born charges and the vibrations at Γ", "program": "dft", "known_error": "In our tests on six simple semiconductors and halides, the electrons' coupling lay within 20% of the value that follows from measurements in five (listed by Devreese, arXiv:cond-mat/0004497) and was half of it in CuCl (whose measured phonon we took from memory), and holes, edges of d or f bands and compounds of Pb, Bi or Po weren't tested."}, "notes": ["Masses are in electron masses, at the polar phonons' energy from each band edge, and α is the Fröhlich coupling. The model leaves out short-range forces, which can trap a carrier whatever its α.", "The remaining notes are on the crystal's structure and ground state.", "The gap in r²SCAN is typically 20 to 30% too narrow, by our tests."], "caution": "Some of these results are doubtful; see the notes after them.", "values": {"electron_frohlich_coupling": 1.73, "electron_polaron_binding_meV": 140, "electron_polaron_mass_m_e": 0.56, "hole_frohlich_coupling": 6.49, "hole_polaron_binding_meV": null, "hole_polaron_mass_m_e": null, "mean_longitudinal_polar_phonon_meV": 79}, "structure": {"cell": {"a": 7.159, "b": 7.741, "c": 9.715, "beta": 110.49}, "sites": [["Al", "8f", 0.1707, 0.0769, 0.4788], ["Ge", "8f", 0.2407, 0.2517, 0.7946], ["O", "4e", 0, 0.6659, 0.25], ["O", "8f", 0.1008, 0.0831, 0.1026], ["O", "8f", 0.2111, 0.2723, 0.3714], ["O", "8f", 0.2133, 0.4313, 0.1014]], "relaxed_in": "r²SCAN", "starting_structure": "a measured one from the Crystallography Open Database"}, "ground_state": {"method": "r²SCAN", "program": "dft", "energy_above_hull_meV_per_atom": 28, "magnetic_order": "none"}, "notes_on_the_results": {"notes": ["ε∞ is 2.96 and ε₀ is 7.40, and 1/ε∞ − 1/ε₀, as a mean over directions, is 0.201. The longitudinal polar modes that screen most lie between 37 and 126 meV. One mean stands for them only roughly.", "Electrons, at Γ: the conductivity mass is 0.41, and α uses ⟨√m⟩² = 0.41. Summed over the polar modes, α is 1.73, and with a mean phonon of 79 meV the length √(ħ/2mω) is 10.9 Å. The polaron is bound by 140 meV, and its mass is 0.56.", "Holes, at Γ: the conductivity mass is 4.9, and α uses ⟨√m⟩² = 5.7. Summed over the polar modes, α is 6.49, and with a mean phonon of 79 meV the length √(ħ/2mω) is 2.9 Å. The polaron is bound by 581 meV, and its mass is 130. With the band's anisotropy, the coupling is taken to add to the polaron's mass as α = 7.78 would in a round band. By direction and band, the masses run from about 3.1 to 14 or more, so one mass stands for them only roughly. The polaron's binding and mass count as no value, since so strongly coupled a carrier may well trap itself and hop, which a large polaron's model doesn't describe."]}, "run_times": {"this_property": ["r²SCAN DFPT Γ-point phonons, permittivity and Born charges with their ground state (22 atoms, 45 k-points, 96-point k-mesh for the field's response in a reduced basis): 4.6 min on 16 vCPUs (AMD EPYC).", "r²SCAN single point with band energies (22 atoms, 45 k-points, bands at 105 k-points): 7 s on 16 vCPUs (AMD EPYC).", "r²SCAN single point with band energies, 3 runs (22 atoms, 45 k-points): from 6 s (bands at 9 k-points) to 18 s (bands at 15 k-points) on 4 vCPUs, summing to 39 s.", "Together these used 78 vCPU-minutes."]}}